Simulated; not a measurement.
{"formula": "La2SbO", "space_group": "P4/nmm", "property": "orbital make-up of the electronic states", "method": {"name": "r²SCAN+rVV10, with Löwdin's projections of the states", "program": "our DFT code", "known_error": "In our tests on 61 crystals, our DFT code and VASP agreed within 0.05 eV on a centre and 1 point on a share nine times in ten, but another choice of orbitals often changes a share by 10 to 60% of itself, and typically moves a centre by 0.1 eV, or by 0.3 for an early metal's d and 0.7 for a metal's p."}, "notes": ["Our DFT code projects the states on free atoms' orbitals, made orthogonal by Löwdin's method, and our own script averages over energy, so counts and shares are approximate.", "A shell's centre is the mean energy of the middle 80% of its filled states, over all its element's atoms, and its marks are the means around their 10% and 90% points. Its count includes its share of the bonds, so a formally empty shell has one too.", "What a shell has below the lowest energy that is counted, as in the 2s bands of N, O and F, is left out, so its count can be short.", "Energies are from the Fermi level, and states are counted down to −12 eV, or −17 for Sb 5s. A shell may have gaps between its marks, so its centre is a mean and needn't be a level. Weight in a distant band can pull a mark far out, and the centre too.", "Densities of states are of both spins, and are converged to about 5%, except beside narrow peaks and in dips. Those at the Fermi level are averaged over about 0.1 eV, so beside a steep edge they take in its tail.", "The rest of the states lies in shells that aren't named, such as most elements' outer s, or in no orbital, as between the atoms. Most metals' empty p shells aren't projected on, so their neighbours' counts and shares take in part of that weight.", "The d shell of La is wide enough to take in part of the neighbours' states, so its weight in the filled states and at the Fermi level can be too high.", "The f shell of La is empty in the free atom, so its count is mixed in from other states, and its weight in the filled states and at the Fermi level depends much on the projection.", "These states are calculated without spin–orbit coupling, which would split Sb 5p."], "values": {"filled_shells": {"La 5d": {"electrons_per_atom": 1.8, "centre_eV": -3.2, "lower_mark_eV": -7.3, "upper_mark_eV": -0.2}, "La 4f": {"electrons_per_atom": 0.2, "centre_eV": -3.26, "lower_mark_eV": -6.0, "upper_mark_eV": -0.3}, "Sb 5s": {"electrons_per_atom": 1.5, "centre_eV": -9.47, "lower_mark_eV": -9.7, "upper_mark_eV": -9.0}, "Sb 5p": {"electrons_per_atom": 3.8, "centre_eV": -2.61, "lower_mark_eV": -3.5, "upper_mark_eV": -2.0}, "O 2p": {"electrons_per_atom": 4.7, "centre_eV": -5.5, "lower_mark_eV": -6.1, "upper_mark_eV": -4.4}}, "states_at_the_fermi_level_per_eV_per_atom": 0.53, "mean_states_per_eV_per_atom_in_ranges_from_the_fermi_level": {"−1.5 to 0 eV": 0.17, "−0.3 to 0 eV": 0.46, "0 to 0.3 eV": 0.54, "0 to 1.5 eV": 1.17}, "shares_at_the_fermi_level_percent": {"La 5d": 80, "La 4f": 10, "Sb 5p": 3, "O 2p": 2, "the rest": 5}, "states_at_the_fermi_level_per_eV_per_atom_of_its_element": {"La 5d": 0.84, "La 4f": 0.1, "Sb 5s": 0.003, "Sb 5p": 0.061, "O 2p": 0.039}}, "structure": {"origin_choice": 2, "cell": {"a": 4.708, "c": 9.261}, "sites": [["La", "2a", 0.75, 0.25, 0], ["La", "2c", 0.25, 0.25, 0.345], ["Sb", "2c", 0.25, 0.25, 0.7066], ["O", "2c", 0.25, 0.25, 0.0857]], "relaxed_in": "r²SCAN+rVV10", "starting_structure": "a calculated one from the Alexandria database"}, "ground_state": {"method": "r²SCAN+rVV10", "program": "our DFT code", "energy_above_hull_meV_per_atom": 7, "magnetic_order": "none"}, "notes_on_the_results": {"notes": ["Within 1.5 eV of the Fermi level the density of states, per eV and atom and averaged over about 0.1 eV, is highest (4.41) at the upper end of that range. Within 1.5 eV of the Fermi level it is lowest (0.023) at −1.40 eV."]}, "run_times": {"this_property": ["Our DFT code, r²SCAN+rVV10 single point with density of states (8 atoms, 256 k-points, 1,372-point k-mesh for the density of states): 18 s on 16 vCPUs (AMD EPYC)."]}}